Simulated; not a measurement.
{"formula": "K3InNp2O9", "space_group": "P-3m1", "property": "altermagnetism and spin splitting", "method": {"name": "r²SCAN+U (U = 1 eV on Np)", "program": "dft", "known_error": "Its classing of a given order agreed with a second analysis for all 137 antiferromagnets in our tests, so it is as sure as the calculated order and structure."}, "notes": ["The values leave out spin–orbit coupling.", "The remaining notes are on the crystal's structure and ground state.", "The moments on neptunium are the spins alone, without the orbital moment, which opposes the spin and is usually as large or larger. The real moments on neptunium, and their order, may be quite different, or they may vanish.", "With spin–orbit coupling a gap in r²SCAN+U is usually too narrow, so it needn't be nearer the real one than the gap without.", "r²SCAN+U can choose the wrong magnetic order, or give one to a crystal that really has none."], "values": {"is_altermagnet": false, "largest_spin_moment_within_a_sphere_μB": 1.05}, "structure": {"cell": {"a": 5.935, "c": 7.291}, "sites": [["K", "1a", 0, 0, 0], ["K", "2d", "1/3", "2/3", 0.3405], ["In", "1b", 0, 0, 0.5], ["Np", "2d", "1/3", "2/3", 0.8278], ["O", "3e", 0.5, 0, 0], ["O", "6i", 0.1716, 0.8284, 0.6728]], "relaxed_in": "r²SCAN+U (U = 1 eV on Np)", "starting_structure": "a calculated one from the Alexandria database"}, "ground_state": {"method": "r²SCAN+U", "program": "dft", "energy_above_hull_meV_per_atom": 22, "magnetic_order": "antiferromagnetic"}, "notes_on_the_results": {"notes": ["In the calculated order, spins are opposed in all of the Np–Np pairs at 4.25 Å and in all at 5.88 Å. The real crystal's pattern can be another.", "It isn't an altermagnet, since an inversion takes one spin's atoms to the other's, which makes the two spins' bands the same at every k-point. None of the orders that were searched is one."]}}